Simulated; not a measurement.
{"formula": "Pr2Mn3Sb4S12", "space_group": "P-1", "property": "effective masses", "method": {"name": "r²SCAN without spin–orbit coupling or phonons, as the bare bands' conductivity masses, averaged over each edge's carriers at 300 K", "program": "Our DFT code and BoltzTraP2 26.3.1", "known_error": "We have no test on magnets, whose masses depend strongly on the functional."}, "notes": ["A carrier's mass is the harmonic mean over directions.", "The distance to the next band is the least at one k-point, among the states within 0.1 eV of the edge.", "Spin–orbit coupling on its heavy atoms can change the masses markedly.", "Real 4f levels, which are left out, can lie within the gap, and then take the place of a band edge.", "The moments are held in their order, which a real crystal may have lost at 300 K. Another order, even of nearly the same energy, can halve or double a heavy mass.", "The remaining notes are on the crystal's structure and ground state.", "Pr is calculated as trivalent, with its 4f electrons held in the core, so their moment and levels are left out. Its PAW file is pslibrary's, regenerated with an added f projector that was set by agreement with VASP.", "The ground state's values with spin–orbit coupling are our DFT code's without it, plus the changes that VASP finds in r²SCAN, since our DFT code can't add it with our PAW files that hold 4f electrons in the core.", "r²SCAN can choose the wrong magnetic order, or give one to a crystal that really has none."], "caution": "The crystal's structure or ground state is in some doubt; see the notes after the results.", "structure": {"cell": {"a": 3.925, "b": 10.238, "c": 12.189, "alpha": 93.56, "beta": 98.19, "gamma": 100.91}, "sites": [["Pr", "2i", 0.1187, 0.3441, 0.861], ["Mn", "1a", 0, 0, 0], ["Mn", "2i", 0.2297, 0.9952, 0.3831], ["Sb", "2i", 0.2702, 0.7378, 0.8199], ["Sb", "2i", 0.4735, 0.6653, 0.4494], ["S", "2i", 0.0953, 0.4722, 0.6493], ["S", "2i", 0.136, 0.0842, 0.1967], ["S", "2i", 0.1847, 0.8629, 0.5442], ["S", "2i", 0.2633, 0.439, 0.1038], ["S", "2i", 0.4139, 0.8223, 0.0224], ["S", "2i", 0.4864, 0.195, 0.709]], "relaxed_in": "r²SCAN", "starting_structure": "a measured one from the Crystallography Open Database"}, "values": {"electron_mass_mₑ": 0.64, "electron_masses_by_direction_mₑ": {"at 10° from a": 0.45, "at 14° from the normal to the ac plane": 0.68, "at 6° from the normal to the ab plane": 1.0}, "electron_density_of_states_mass_mₑ": 0.94, "effective_density_of_conduction_states_at_300_K_per_cm3": 2.3e+19, "distance_to_the_next_conduction_band_of_its_spin_eV": 0.01, "hole_mass_mₑ": 3.0, "hole_masses_by_direction_mₑ": {"at 8° from [1−10]": 1.6, "at 4° from c": 3.4, "at 27° from the normal to the bc plane": 14}, "hole_density_of_states_mass_mₑ": 3.6, "effective_density_of_valence_states_at_300_K_per_cm3": 1.7e+20, "distance_to_the_next_valence_band_of_its_spin_eV": 0.06}, "ground_state": {"method": "r²SCAN", "program": "our DFT code", "energy_above_hull_meV_per_atom": 9, "magnetic_order_without_4f_moments": "antiferromagnetic"}, "notes_on_the_results": {"notes": ["The magnetic cell is twice as large as the crystal's primitive cell. That folds the bands, so the next band can be the same one, brought from another wavevector.", "The remaining notes are on the crystal's structure and ground state.", "The crystal's relaxation began in space group C2/m with 21 atoms in the primitive cell, and didn't keep that symmetry.", "Without a U, the gap in r²SCAN of a compound with moments on an open d shell can be several times too narrow."]}, "run_times": {"this_property": ["Our DFT code, r²SCAN single point with band energies, 9 runs (42 atoms, 48 k-points, spin-polarised): from 48 s (bands at 2 k-points) to 5.3 min (bands at 160 k-points) on 16 vCPUs (AMD EPYC), summing to 31 min.", "BoltzTraP2, band interpolation and Boltzmann transport (42 atoms, 16 bands, 589 irreducible k-points): 20 s on 4 vCPUs (Intel Xeon).", "Together these used 8.4 vCPU-hours."]}}